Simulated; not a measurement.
{"formula": "Cs2AgFeBr6", "space_group": "Fm-3m", "property": "magnetic ordering temperature, exchange couplings and magnons", "method": {"name": "r²SCAN+U+rVV10 (U = 2.5 eV on Fe) fit to collinear orders' energies, with a classical Monte Carlo", "program": "The DFT code and UppASD 6.0.2", "known_error": "On oxides and fluorides with a U it was mostly too low, and came within a quarter of the measured ordering temperature for 7 of 9 in our first test but only 1 of 11 in a second, where it gave 0.1 to 2 times the measured one, and it was far too high for a ferromagnetic iodide."}, "notes": ["The couplings are from the energies of collinear orders, with the relaxed crystal held. 8 runs were made, in cells of up to 40 atoms. The k-meshes have 16 to 36 points. The order's distortion, which is averaged out of the structure, is left out of these runs too. It lowers the calculated order, so the model can understate that order's stability and its ordering temperature.", "The Curie–Weiss temperature is much rougher than an ordering temperature, and can have the wrong sign where couplings compete.", "A coupling's neighbours are the number of such pairs that an atom of its first site has, on average.", "With the same couplings, quantum spins S would have mean-field and Curie–Weiss temperatures (S + 1)/S times as large as these classical ones.", "With a U the couplings and magnons may still be too strong. Classical spins order too low, which can hide that in the temperature.", "The remaining notes are on the crystal's structure and ground state.", "In our tests on five chlorides and bromides, the gap in r²SCAN with a U was up to 1.5 eV too narrow.", "r²SCAN+U+rVV10 can choose the wrong magnetic order, or give one to a crystal that really has none."], "caution": "Some of these results are doubtful; see the notes after them.", "structure": {"cell": {"a": 10.721}, "sites": [["Cs", "8c", 0.25, 0.25, 0.25], ["Ag", "4a", 0, 0, 0], ["Fe", "4b", 0.5, 0.5, 0.5], ["Br", "24e", 0.2604, 0, 0]], "relaxed_in": "r²SCAN+U+rVV10 (U = 2.5 eV on Fe)", "starting_structure": "a calculated one from the Alexandria database"}, "values": {"neel_temperature_K": null, "mean_field_temperature_K": 155, "curie_weiss_temperature_K": -465, "model_keeps_the_order": true, "magnon_bandwidth_meV": 32, "fastest_magnon_speed_km_per_s": 26, "mean_spins_with_what_they_induce_μB": {"Fe": 5.0}, "chief_couplings": [{"pair": "Fe–Fe", "distance_Å": 7.58, "neighbours": 12, "spins": "67% opposed", "J_meV": -10.0}]}, "ground_state": {"method": "r²SCAN+U+rVV10", "program": "dft", "energy_above_hull_meV_per_atom": 7, "magnetic_order": "antiferromagnetic"}, "notes_on_the_results": {"notes": ["They are fitted to E = −Σ J e·e over pairs of unit vectors, so a positive J favours parallel spins. There is 1 coupling, out to 7.6 Å, which takes in those of longer bonds. The fit misses the energies by 2.1 meV per spin, where those energies span 80 meV per spin. So large a misfit could hide weak couplings that matter, so the results are rough.", "All of one atom's couplings add up to: Fe +40.0 meV. In such a sum each counts as positive where it favours this order. In the model, parallel spins lie 80 meV per spin above this order, with the structure held.", "In the model this order is stable against every small turn, so no spiral, canting or other order lies lower.", "In a classical Monte Carlo (UppASD) it orders at 51 K, against 155 K in mean field. In two directions or three the order has next to no stiffness against a slow twist, since its couplings are weak there, or cancel. The Monte Carlo's figure then rests on what little holds the order together, and on the shape of the sample that was simulated, so it isn't given as a value. Whether and where the real crystal orders would also depend on quantum fluctuations and on the anisotropy, which is left out.", "The magnons are from linear spin-wave theory without anisotropy. The long waves' speed in the slowest direction couldn't be settled.", "The remaining notes are on the crystal's structure and ground state.", "In its magnetic order, a distortion strains the crystal by up to 0.7% and shifts atoms by up to 0.02 Å, which is averaged out in the structure that is given."]}, "run_times": {"this_property": ["r²SCAN+U+rVV10 single point, 8 runs (spin-polarised): from 12 s (20 atoms, 36 k-points) to 34 s (40 atoms, 16 k-points) on 16 vCPUs, summing to 2.7 min.", "UppASD, classical Heisenberg Monte Carlo temperature scan with the model's ground state and spin waves (2 spins and 12 couplings per cell, supercells of some thousands of spins): 15 s on 16 vCPUs (Intel Xeon).", "Together these used 47 vCPU-minutes."]}}